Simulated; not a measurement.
{"formula": "MgTiO3", "space_group": "R3c", "property": "effective masses", "method": {"name": "r²SCAN without spin–orbit coupling or phonons, as the bare bands' conductivity masses, averaged over each edge's carriers at 300 K", "program": "The DFT code and BoltzTraP2 26.3.1", "known_error": "In our tests against HSE06 with spin–orbit coupling, r²SCAN's mean masses were 8% off for the electrons of 12 semiconductors and 13% off for the holes of nine, which were mostly too light."}, "notes": ["A carrier's mass is the harmonic mean over directions.", "The distance to the next band is the least at one k-point, among the states within 0.1 eV of the edge.", "Coordinates of k are in the reciprocal axes of the conventional cell.", "The remaining notes are on the crystal's structure and ground state.", "In a wide-gap oxide of Ti, V, Nb, Ta, Mo or W, the gap in r²SCAN is typically 0 to 15% below the measured edge of absorption, by our tests."], "caution": "The crystal's structure or ground state is in some doubt; see the notes after the results.", "structure": {"cell": {"a": 5.069, "c": 13.743}, "sites": [["Mg", "6a", 0, 0, 0], ["Ti", "6a", 0, 0, 0.2141], ["O", "18b", 0.0425, 0.3465, 0.2734]], "relaxed_in": "r²SCAN", "starting_structure": "a calculated one from the Materials Cloud three-dimensional crystals database, as copied in the data set Massive Atomic Diversity"}, "values": {"electron_mass_mₑ": 2.7, "electron_masses_by_direction_mₑ": {"in the ab plane": 2.9, "along c": 2.4}, "electron_density_of_states_mass_mₑ": 12, "effective_density_of_conduction_states_at_300_K_per_cm3": 1e+21, "conduction_bottom_at": "near k = (0.34, 0.31, 0.03)", "distance_to_the_next_conduction_band_eV": 0.0, "hole_mass_mₑ": 2.4, "hole_masses_by_direction_mₑ": {"in the ab plane": 1.9, "along c": 5.8}, "hole_density_of_states_mass_mₑ": 5.6, "effective_density_of_valence_states_at_300_K_per_cm3": 3.3e+20, "valence_top_at": "near k = (0, 0, 0.31)", "distance_to_the_next_valence_band_eV": 0.0}, "ground_state": {"method": "r²SCAN", "program": "dft", "energy_above_hull_meV_per_atom": 21, "magnetic_order": "none"}, "notes_on_the_results": {"notes": ["Two bands meet at the valence top.", "The remaining notes are on the crystal's structure and ground state.", "The crystal lies 21 meV per atom above another structure of this formula, a measured one (COD 9003758) in space group R-3."]}, "run_times": {"this_property": ["r²SCAN single point with band energies, 3 runs (10 atoms, 108 k-points): from 4 s (bands at 2 k-points) to 9 s (bands at 40 k-points) on 4 vCPUs, summing to 22 s.", "r²SCAN single point with band energies, 4 runs (10 atoms, 108 k-points): from 8 s (bands at 320 k-points) to 23 s (bands at 285 k-points) on 16 vCPUs, summing to 55 s.", "BoltzTraP2, band interpolation and Boltzmann transport (10 atoms, 7 bands, 614 irreducible k-points): 51 s on 4 vCPUs (AMD EPYC).", "Together these used 20 vCPU-minutes."]}}